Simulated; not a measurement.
{"formula": "HfVRhAl", "space_group": "F-43m", "property": "magnetocrystalline anisotropy and orbital moments", "method": {"name": "r²SCAN with spin–orbit coupling, by second variation with a local stand-in for r²SCAN's exchange–correlation kernel in the spins' response", "program": "dft", "known_error": "Our tests hardly cover such a crystal, and so don't give its error."}, "notes": ["The crystal and its order are cubic, so to second order in the coupling no direction is favoured. The fourth-order constant that is left isn't calculated.", "Orbital moments are means over a site's atoms, within atomic spheres, in second variation, and positive where parallel to the atom's spin.", "The finest k-mesh has 216 points, with 48 empty bands and a smearing of 0.05 eV.", "The remaining notes are on the crystal's structure and ground state.", "In an intermetallic compound, boride, carbide or silicide of a transition metal, the gap in r²SCAN can be too wide as well as too narrow.", "r²SCAN can choose the wrong magnetic order, or give one to a crystal that really has none."], "caution": "Some of these results are doubtful; see the notes after them.", "structure": {"cell": {"a": 6.327}, "sites": [["Hf", "4a", 0, 0, 0], ["V", "4c", 0.25, 0.25, 0.25], ["Rh", "4d", 0.75, 0.75, 0.75], ["Al", "4b", 0.5, 0.5, 0.5]], "relaxed_in": "r²SCAN", "starting_structure": "a calculated one from the Alexandria database"}, "values": {"anisotropy_constant_MJ_per_m3": null, "spin_magnetisation_T": 0.55, "orbital_moments_μB": {"spins along a": {"Hf": 0.004, "V": -0.046, "Rh": -0.004}}}, "ground_state": {"method": "r²SCAN", "program": "dft", "energy_above_hull_meV_per_atom": 0, "magnetic_order": "ferromagnetic"}, "notes_on_the_results": {"notes": ["These values may be far off, even in sign, since it is an insulator whose V has three d electrons, but doesn't lie in an octahedron of anions.", "Spin–orbit coupling is added to the collinear state by second variation. In r²SCAN the spin moments within atomic spheres are Hf 0.12, V 2.40, Rh 0.03 μB. Without spin–orbit coupling, and on a rough k-mesh, the gap is about 0.5 eV."]}, "run_times": {"this_property": ["r²SCAN single point with force-theorem magnetic anisotropy (4 atoms, 6×6×6 k-mesh, spin-polarised): 10 s on 4 vCPUs (AMD EPYC)."]}}